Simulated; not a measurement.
{"formula": "TiO2", "space_group": "P4_2/mnm", "property": "a dopant's or impurity's charge states, levels and formation energy", "of": {"defect": "interstitial Si"}, "series": ["Guests between the atoms in TiO2 (P4_2/mnm)", "Si between the atoms in different crystals"], "results": {"r²SCAN": {"method": {"name": "r²SCAN supercell at one k-point, searched from several starting structures in PBEsol, corrected for its size, and set against HSE06's band edges, with the energies of the states that are stable or nearly so from a larger supercell of 192 atoms", "program": "VASP 6.6.1 for the supercells and the alignment of the band edges, and our DFT code for the host's permittivities, gap in HSE06 and competing phases, with our own scripts for the search, the relaxations and the size correction", "known_error": "As it's run here, against 10 measured levels of interstitials (all in Si or Ge), this method was 0.08 eV off on average, or 7% of the gap (18% at worst), where guessing mid-gap is 27% off. Any that it didn't find in the gap (2) count as at its edge. That passed our mark. The tests of the method as it's run here weren't blind: the calculation, and our rules for which values count, were refined after results on those cases had been seen, though nothing was fitted to them. Formation energies were checked only for 8 interstitial 3d metals in Si, and were 0.43 eV (16%) from measured ones on average, and mostly too low.", "formation_energies": "They are VASP's, all lowered by 0.37 eV, which is our DFT code's difference from it on single points at a charge of +4, each with its own elements. That is because VASP's PAW files here are lighter. The codes' difference can change with the guest's valence and bonds, so at another charge most of that shift may not apply."}, "values": {"host_band_gap_in_HSE06_eV": 3.38, "stable_charges": [4, 3, 2], "further_charges_may_be_stable": true, "transition_levels": [{"charges": "+4/+3", "rests_on": "the carrier's orbital in the distorted cell without it, which avoids self-interaction", "above_valence_band_eV": 3.19, "below_conduction_band_eV": 0.19, "kind": "electron localised at the defect"}, {"charges": "+3/+2", "above_valence_band_eV": null, "below_conduction_band_eV": null}], "formation_energy_with_fermi_level_at_valence_band_top_eV": {"+4": -10.87, "+3": -7.68, "+2": null}, "formation_energy_with_fermi_level_in_mid_gap_eV": -4.12, "growth_for_these_energies": {"favours_the_defect": "most", "chemical_potentials_from_elements_at_0_K_eV": {"Si": -1.65}, "in_equilibrium_with": ["solid SiO₂ from the Materials Project", "solid Ti₉O₁₇ from the Materials Project"]}, "unpaired_electrons": {"+4": 0, "+3": 1}, "capture_of_a_carrier": {"charge_before": 3, "captures": "hole", "zero_phonon_line_eV": 3.19, "relaxation_energy_eV": 0.63, "mean_phonon_energy_meV": 84, "huang_rhys_factor": 7.5, "classical_barrier_to_nonradiative_capture_eV": 2.62, "emission_peak_if_radiative_eV": 2.56, "emission_width_at_300_K_eV": 0.56}}, "bader_charges": {"method": "Bader's partition of r²SCAN's density in our DFT code, on VASP's structures and spins, in units of e. They are usually much smaller than formal charges.", "by_the_cell's_charge": {"+4": {"guest": 3.32, "nearest_neighbours": [{"element": "O", "count": 4, "mean_charge": -1.46, "in_the_perfect_crystal": -1.19}]}}}, "second_code": {"method": "Our DFT code repeated the stable states in r²SCAN as single points on VASP's structures and spins, with its own PAW files and its own energies of the elements. It then searched each for a lower electronic state, with the spin free and the atoms held. The structures, the band edges, any change in a larger supercell and any hydrogen-like estimate are taken from the first calculation, so those aren't checked. For a localised carrier only the closed shell at its structure was repeated, since its energy is taken from that.", "levels_above_valence_band": {"(+4/+3)": {"VASP_eV": 3.19, "dft_eV": 3.23, "difference_as_percent_of_the_gap": 1.0}}, "formation_energy_from_the_elements_in_mid_gap": {"VASP_eV": -5.4, "dft_eV": -5.76, "difference_as_percent": -6.8}, "search_by_charge": {"+4": "It found no state more than 0.05 eV lower."}}}, "HSE06": {"method": {"name": "HSE06 supercell at one k-point, with the atoms relaxed from where r²SCAN left them after a search in PBEsol, and corrected for its size, with r²SCAN's changes of energy in a larger supercell of 192 atoms", "program": "Our DFT code, after the semilocal runs in VASP 6.6.1, with our own scripts for the search, the relaxations and the size correction", "known_error": "As it's run here, against 9 measured levels of interstitials (all in Si or Ge), this method was 0.13 eV off on average, or 12% of the gap (28% at worst), where guessing mid-gap is 26% off. Any that it didn't find in the gap (2) count as at its edge. That missed our pass mark, since it lacked over a fifth of the levels. It gave no value for 1 more. The tests of the method as it's run here weren't blind: the calculation, and our rules for which values count, were refined after results on those cases had been seen, though nothing was fitted to them."}, "values": {"host_band_gap_eV": 3.42, "stable_charges": null, "transition_levels": [{"charges": "+4/+3", "rests_on": "a hydrogen-like model with r²SCAN's band mass", "above_valence_band_eV": 3.4, "below_conduction_band_eV": 0.02, "kind": "shallow donor"}, {"charges": "+3/+2", "above_valence_band_eV": null, "below_conduction_band_eV": null}, {"charges": "+2/+1", "above_valence_band_eV": null, "below_conduction_band_eV": null}, {"charges": "+1/0", "above_valence_band_eV": null, "below_conduction_band_eV": null}]}}, "DD-RSH-CAM": {"method": {"name": "DD-RSH-CAM supercell at one k-point, with the atoms relaxed from where r²SCAN left them after a search in PBEsol, and corrected for its size, with r²SCAN's changes of energy in a larger supercell of 192 atoms", "program": "Our DFT code, after the semilocal runs in VASP 6.6.1, with our own scripts for the search, the relaxations and the size correction", "known_error": "As it's run here, against 9 measured levels of interstitials (all in Si or Ge), this method was 0.23 eV off on average, or 20% of the gap (54% at worst), and mostly too high, where guessing mid-gap is 26% off. Any that it didn't find in the gap (2) count as at its edge. That missed our pass mark, since it lacked over a fifth of the levels. It gave no value for 1 more. The tests of the method as it's run here weren't blind: the calculation, and our rules for which values count, were refined after results on those cases had been seen, though nothing was fitted to them."}, "values": {"host_band_gap_eV": 4.12, "stable_charges": null, "transition_levels": [{"charges": "+4/+3", "above_valence_band_eV": 3.83, "below_conduction_band_eV": 0.29}, {"charges": "+3/+2", "above_valence_band_eV": null, "below_conduction_band_eV": null}, {"charges": "+2/+1", "above_valence_band_eV": null, "below_conduction_band_eV": null}, {"charges": "+1/0", "above_valence_band_eV": null, "below_conduction_band_eV": null}], "capture_of_a_carrier": {"charge_before": 3, "captures": "hole", "zero_phonon_line_eV": 3.83, "relaxation_energy_eV": 1.3, "mean_phonon_energy_meV": 82, "huang_rhys_factor": 15.9, "classical_barrier_to_nonradiative_capture_eV": 1.23, "emission_peak_if_radiative_eV": 2.53, "emission_width_at_300_K_eV": 0.8}}}}, "agreement": "This defect has no settled list of stable charges in HSE06 or DD-RSH-CAM, so the functionals aren't compared on those, or on whether it has donor or acceptor levels. The one level that can be compared is (+4/+3): r²SCAN, HSE06 and DD-RSH-CAM put it 94%, 99% and 93% of the way up their gaps, and differ by 6% of the gap. In HSE06 it is taken as shallow, with a hydrogen-like model's depth. Levels that aren't settled in r²SCAN, HSE06 and DD-RSH-CAM are left out of this comparison, and may differ more. These results aren't independent: the hybrids start from r²SCAN's structures and spins, or from each other's, and try no other charge, and r²SCAN takes HSE06's band edges.", "formation_energy_from_the_elements_in_mid_gap": {"about": "The guest comes from its element at 0 K, and any atom that it replaces returns to its own, so no compound limits their chemical potentials. The Fermi level is in the middle of HSE06's gap, and each method has its own lowest charge there. The elements have r²SCAN's structures and magnetic orders in each method, but for weak moments and moves worth under 0.05 eV, and any change that r²SCAN found in a larger supercell is added in each. Unless it's noted otherwise, the r²SCAN and rev-vdW-DF2 values are VASP's, shifted by our DFT code's difference from it on single points in r²SCAN. The HSE06 value comes from the same code and supercells as its levels, with no dispersion forces. The rev-vdW-DF2 value comes from single points in VASP on r²SCAN's structures and spins, at each charge within 0.5 eV of the lowest in r²SCAN. HSE06's and rev-vdW-DF2's formation energies haven't been checked against measurements. The shift of VASP's values is 0.37 eV downwards.", "r²SCAN": {"program": "VASP, shifted towards our DFT code", "charge": 4, "energy_eV": -5.76}, "HSE06": {"program": "our DFT code", "charge": 4, "energy_eV": -6.4, "by_charge_with_fermi_level_at_valence_band_top_eV": {"+4": -13.23}}, "rev-vdW-DF2": {"program": "VASP, shifted towards our DFT code", "charge": 4, "energy_eV": -5.15}, "agreement": {"on_the_sign": "they agree", "spread_eV": 1.25, "spread_as_percent_of_the_mean_size": 22}}, "explaining_quantities": {"about": "These are for the first supercell, and the charges that came out stable, except those whose energy is only an estimate. Each functional relaxes from the last one's structure, and stops once it's predicted to gain under 8 meV more (16 in r²SCAN, after its first step), so distances may be a few hundredths of an Å off its own minimum, or still the last one's. One k-point can split bonds that should be equal, by as much as 6% for a soft centre in a narrow gap, and so a splitting of that size doesn't show a real distortion. A guest's move off its site may be false too. Orbitals are Kohn–Sham ones at the supercell's one k-point, which misses the band edges, and count from that functional's own valence-band top with no correction for the cell's charge, so they aren't transition levels. The nearest atoms needn't all be bonded.", "host_band_edges_on_r²SCAN's_structure_with_the_mean_potentials_aligned": {"r²SCAN": {"valence_band_top_eV": 0.0, "conduction_band_bottom_eV": 2.19}, "HSE06": {"valence_band_top_eV": -0.63, "conduction_band_bottom_eV": 2.75}}, "r²SCAN": {"moments_and_shares": "within VASP's atomic spheres", "by_charge": {"+4": {"nearest_atoms_Å": {"O": [1.61, 1.63, 1.63, 1.68]}, "largest_move_of_a_host_atom_Å": 1.9, "the_cell's_moment_μB": 0, "highest_filled_orbital": {"eV": -0.22, "percent_on_the_guest": 0}, "lowest_empty_orbital": {"eV": 2.48, "percent_on_the_guest": 0}}, "+3": {"nearest_atoms_Å": {"O": [1.62, 1.63, 1.63, 1.68]}, "largest_move_of_a_host_atom_Å": 1.89, "percent_of_the_trapped_carrier_on_the_guest": 0}}}, "HSE06": {"moments_and_shares": "Hirshfeld's and Voronoi's, in our DFT code", "by_charge": {"+4": {"is_settled": false, "nearest_atoms_Å": {"O": [1.62, 1.63, 1.63, 1.68]}, "largest_move_of_a_host_atom_Å": 1.88, "the_cell's_moment_μB": 0, "highest_filled_orbital": {"eV": -0.23, "percent_on_the_guest": 0}, "lowest_empty_orbital": {"eV": 3.73, "percent_on_the_guest": 0}}}}, "DD-RSH-CAM": {"moments_and_shares": "Hirshfeld's and Voronoi's, in our DFT code", "by_charge": {"+4": {"is_settled": false, "nearest_atoms_Å": {"O": [1.61, 1.62, 1.62, 1.67]}, "largest_move_of_a_host_atom_Å": 1.88, "the_cell's_moment_μB": 0, "highest_filled_orbital": {"eV": -0.24, "percent_on_the_guest": 0}, "lowest_empty_orbital": {"eV": 4.43, "percent_on_the_guest": 0}}, "+3": {"is_settled": false, "nearest_atoms_Å": {"O": [1.61, 1.62, 1.62, 1.67]}, "largest_move_of_a_host_atom_Å": 1.88, "the_cell's_moment_μB": 1, "moment_on_the_guest_μB": 0.0, "highest_filled_orbital": {"eV": 1.91, "percent_on_the_guest": 0}, "lowest_empty_orbital": {"eV": 4.31, "percent_on_the_guest": 0}}}}}, "structure": {"host": {"relaxed_in": "r²SCAN", "relaxed_by": "our DFT code", "cell": {"a": 4.596, "c": 2.953}, "sites": [["Ti", "2a", 0, 0, 0], ["O", "4f", 0.3046, 0.3046, 0]], "starting_structure": "a measured one from the Crystallography Open Database"}, "defect_in_r²SCAN": {"supercell_vectors_Å": [[9.193, 0.0, -2.953], [0.0, 4.596, -8.859], [4.596, 9.193, 0.0]], "the_16_nearest_atoms_from_the_guest_by_charge_Å": {"+4": [["O", -0.07, 1.61, 0.0], ["O", -0.6, -0.57, -1.4], ["O", -0.59, -0.56, 1.41], ["O", 1.43, -0.88, 0.0], ["Ti", 0.73, -2.22, -1.54], ["Ti", 0.78, -2.18, 1.58], ["O", 2.11, 1.21, -1.45], ["O", 2.14, 1.23, 1.46], ["O", -0.16, -2.92, 0.02], ["Ti", 0.78, 2.66, 1.52], ["Ti", 0.74, 2.71, -1.49], ["O", -2.92, -1.3, 0.01], ["Ti", 3.23, 0.39, -0.04], ["O", -2.66, 1.21, -1.46], ["O", -2.65, 1.21, 1.47], ["Ti", -1.59, 0.33, 2.87]], "+3": [["O", -0.06, 1.62, 0.0], ["O", -0.6, -0.57, -1.41], ["O", -0.6, -0.56, 1.41], ["O", 1.44, -0.88, 0.0], ["Ti", 0.75, -2.19, -1.57], ["Ti", 0.81, -2.17, 1.57], ["O", 2.13, 1.23, -1.46], ["O", 2.14, 1.23, 1.45], ["O", -0.15, -2.92, 0.02], ["Ti", 0.8, 2.67, 1.5], ["O", -2.91, -1.29, 0.0], ["Ti", 0.74, 2.72, -1.5], ["O", -2.65, 1.2, -1.47], ["O", -2.64, 1.21, 1.48], ["Ti", 3.25, 0.41, -0.04], ["Ti", -1.58, 0.32, 2.88]]}}}, "notes": {"on all the methods": ["Charges from +4 to 0 were calculated, in a supercell of 78 atoms whose images lie 9.7 Å apart. There, at one mean-value k-point, away from Γ, VASP relaxed 31 defect structures with PBEsol, and then, with r²SCAN, the best at each charge that the defect held. A relaxation stops, often at its first step in the second functional, once it is predicted to gain under 4 meV more in the first or 8 meV in the second (16 after its first step), and that gain is counted. One that runs out of steps may have up to 50 meV left. The size correction (after Kumagai and Oba) uses a static permittivity of over 200. Of the structures in PBEsol, 12 began from random places, at a charge of +4. Where PBEsol left other forms near the best there, the lowest few were relaxed in r²SCAN too. That stage, with its finds carried to nearby charges, lowered the first supercell's own state by 0.23 eV at +4. Since the first supercell's size can decide between close structures, two more of them, at a charge of +4, were relaxed in r²SCAN in a larger one too. No clearly lower state came of that.", "Only its likeliest places and some random ones were calculated, so a lower one may have been missed.", "A guest that takes a host atom's site, and leaves that atom between the others, can count as this defect too, but the search often misses such forms. The values aren't compared with those of the two as separate defects, which may cost less.", "Only the nearest neighbours are listed, so longer bonds may be left out.", "Every value leaves out spin–orbit coupling, which in r²SCAN hardly changes the host's gap.", "The host was relaxed with its symmetry kept. On a coarser k-mesh that both codes took, VASP's gap with the supercell's PAW files differs from our DFT code's in HSE06 by −0.077 eV (−2.3%), and in DD-RSH-CAM by −0.083 eV (−2.1%). The conduction-band bottom is set by our DFT code's gap, so depths below it from VASP's cells would change by as much against VASP's own.", "DD-RSH-CAM's share of exact exchange comes from the electronic permittivity in r²SCAN, and wasn't made self-consistent. Fitted to the screening in the random-phase approximation on r²SCAN's bands, its inverse range is 1.44 Å⁻¹.", "The search can still miss a lower structure. In 91 settled defects of a random sample, twelve further random starting structures at each charge that they held lowered the least energy at some Fermi level by over 0.1 eV in 11, in r²SCAN's first supercell. The median of those falls was 0.4 eV (17% of the gap), and the largest 1.9 eV. Counting unstable charges too, 27 of 424 states fell by over 0.1 eV. This record's values include no such further random structures.", "At a charge of +4, the stage with random starts replaced the search's earlier state, for a gain of under 0.5 eV. That earlier state may not have gone on to any larger supercell or hybrid, where it could be the lower. ", "To scale any error here, 0.1 eV is 3% of this crystal's gap in HSE06. The tests and other runs of ours that the methods' notes cite mostly used earlier builds of the programs."], "on r²SCAN": ["Aligned by the mean electrostatic potential, HSE06's valence-band top lies 0.63 eV below r²SCAN's, and its conduction-band bottom 0.56 eV above r²SCAN's, whose gap is 2.19 eV with the supercell's settings. Unless it is said below, a deep level stays put while those edges move, so its depth changes by that edge's shift.", "With r²SCAN, VASP also relaxed the states that are stable or nearly so in a larger supercell, of 192 atoms whose images lie 13.0 Å apart, and corrected them likewise. That changed their energies by +0.29 eV at +4 and +0.25 eV at +3 with the electron trapped. The results include those changes, while the structures and the relaxation that follows a capture are the first cell's. Any other charge takes the change of the nearest one that was repeated without a trapped carrier. Counting from the valence-band top, the first cell alone gave (+4/+3) at 3.23 eV; (+3/+2) not settled; (+2/+1) not settled; (+1/0) not settled. A still larger cell might move the formation energy by up to as much again, either way.", "At the level (+4/+3) the electron is localised on and around one Ti (one with 6 O neighbours). Its energy is taken from the orbital that it fills, in the distorted cell with that orbital empty, since r²SCAN would spread it out, and moves with the conduction-band bottom from r²SCAN to HSE06. The level (+3/+2) isn't given: a further electron may well be held like the one before it, but this method can't show how deeply. It isn't known whether the defect can turn negative.", "At a charge of +4, it has 4 O at 1.61 to 1.68 Å, and one Ti atom has moved 1.9 Å away from it. At a charge of +3 the defect has the localised electron. 50% of its orbital is on one Ti, with 24% on another Ti nearby. The first Ti's 6 bonds to O, of 1.90 to 2.01 Å, lengthen by between 0.00 and 0.06 Å.", "From its element at 0 K, whatever else that would form, it costs 1.65 eV less.", "At a charge of +3 the defect can capture a hole from the valence-band top, which frees 3.19 eV. The atoms then move, by 1.1 amu^½ Å in mass-weighted distance, and give 0.63 eV to phonons, so the emission peaks at 2.56 eV. Of that relaxation, 0.24 eV is the correction for the cell's size, mostly for the ions' polarisation beyond it. The motion and its forces are only those within the cell. By the forces that set off that motion, the phonons' mean energy is 84 meV, and so the Huang–Rhys factor is 7.5. That makes the band 0.54 eV wide at half its height in the cold, and 0.56 eV at 300 K. The two states' parabolas cross 2.6 eV up, which is the classical barrier to capture without light. Any error in HSE06's gap passes into these energies. Stiff modes rule the phonons' mean energy, so the Huang–Rhys factor is a lower bound. In our tests of an earlier version of this method in GaN, emission peaks were 0.15 to 0.9 eV too low, or 4 to 26% of its gap.", "Whether a charge more negative than +2 is stable isn't known, since that turns on an energy that this method can't give.", "These numbers aren't settled, and are only for information. With the Fermi level at the valence-band top, the formation energy came out at −4.31 eV or less at a charge of +2, −0.94 eV or less at +1 and 2.44 eV or less at 0. A bound isn't a run's energy, but that of the next charge with a weakly bound carrier added.", "O₂ is taken as no richer than at 1000 K and 1 bar, and all else is at 0 K. With the Fermi level less than 2.72 eV above the valence-band top its energy is below zero, so it would form until it had pushed the Fermi level back.", "In such a compound of Ti, HSE06's gap may be too wide as well as too narrow, and the levels' depths err with it. The edges' error also passes into the formation energies of charged states, and of those with a shallow or localised carrier.", "The chemical potentials rest on energies at 0 K in r²SCAN, by our DFT code, of the elements, the host and any competing phases, each relaxed within its symmetry and searched for lower magnetic states in small cells. Those phases were picked from lists of known and predicted crystals by earlier calculations and learned potentials' estimates, so one may have been missed. Unmeasured cells that seem to be only the host with a little of the guest weren't counted."], "on HSE06": ["Our DFT code then relaxed the perfect cell and two of the defect's structures in HSE06, on the same lattice. The perfect cell's atoms moved by up to 0.02 Å, which gained 0.06 eV, and the defect's structures were given the same moves beforehand. The valence-band top and the gap of 3.42 eV are HSE06's by our DFT code for the crystal's own cell, whose atoms were relaxed likewise, but on a k-mesh and with its symmetry kept. That widened the gap by 0.04 eV.", "At each structure's end our DFT code searched for a lower electronic state, with the net spin free. The atoms were held in that search, so it can miss a state that is lower only once they have moved. For the states that count it found none more than 0.03 eV lower.", "With r²SCAN, VASP also relaxed the states that are stable or nearly so in a larger supercell, of 192 atoms whose images lie 13.0 Å apart, and corrected them likewise. That changed their energies by +0.29 eV at +4 and +0.25 eV at +3. HSE06 wasn't run in that cell, and its energies at those charges are given the same changes. Any other charge takes the change of the nearest one that was repeated without a trapped carrier. Where its own electron is spread and not trapped, that state takes the change of the one without it.", "As the Fermi level rises through the gap, the defect's charge seems to go from +4 to +3, then +2, then +1, then 0. (+4/+3) is shallow: no deeper state of its electron was found, and a hydrogen-like model with a calculated band mass of 0.9 free-electron masses binds it by roughly 0.016 eV. (+3/+2) isn't settled: at a charge of +2, its electron might trap itself in so polar a crystal, and no distortion that would trap it was calculated. (+2/+1) isn't settled: at a charge of +2, its electron might trap itself in so polar a crystal, and no distortion that would trap it was calculated. (+1/0) isn't settled: at a charge of +1, a further electron may well be held like the one before it, but this method can't show by how much. It isn't known whether the defect can turn negative.", "Counting from the valence-band top, the study from r²SCAN's energies, in HSE06's gap of 3.38 eV on r²SCAN's structure, has (+4/+3) at 3.19 eV; (+3/+2) not settled; (+2/+1) not settled; (+1/0) not settled. That study's energy at a charge of +3 isn't plain r²SCAN's, whose self-interaction tends to spread a carrier. The trapped electron's energy is taken from its orbital, as calculated in the same structure without that carrier. Not all of that study's levels are settled.", "At a charge of +4, it has 4 O at 1.62 to 1.68 Å, and one Ti atom has moved 1.9 Å away from it.", "The defect's own relaxation in HSE06 gained 0.10 eV at +4 and 0.13 eV at +3.", "A shallow level's depth isn't the hybrid's own, since the model takes the mass and permittivity that the study in r²SCAN used. In such a compound of Ti, HSE06's gap may be too wide as well as too narrow, and the levels' depths err with it."], "on DD-RSH-CAM": ["Our DFT code then relaxed the perfect cell and two of the defect's structures in DD-RSH-CAM, on the same lattice. The perfect cell's atoms moved by up to 0.02 Å, which gained 0.12 eV, and the defect's structures were given the same moves beforehand. The valence-band top and the gap of 4.12 eV are DD-RSH-CAM's by our DFT code for the crystal's own cell, whose atoms were relaxed likewise, but on a k-mesh and with its symmetry kept. That widened the gap by 0.07 eV. DD-RSH-CAM's share of exact exchange falls from 100% at short range to 14% at long range, which is the inverse of the crystal's electronic permittivity, and is half way between at 0.3 Å. Where a band edge is made of d levels whose shell isn't full, DD-RSH-CAM's gap can be far too wide: by 1 to 3 eV in the monoxides from MnO to NiO (Liu et al., 2020, J. Phys.: Condens. Matter 32, 015502). In our tests it is 0.7 eV too wide in TiO₂, whose shell is empty, and in LiCoO₂, whose cobalt has no moment, it is 6.5 eV where HSE06 gives 4.2.", "At each structure's end our DFT code searched for a lower electronic state, with the net spin free. The atoms were held in that search, so it can miss a state that is lower only once they have moved. For the states that count it found none more than 0.03 eV lower.", "With r²SCAN, VASP also relaxed the states that are stable or nearly so in a larger supercell, of 192 atoms whose images lie 13.0 Å apart, and corrected them likewise. That changed their energies by +0.29 eV at +4 and +0.25 eV at +3. DD-RSH-CAM wasn't run in that cell, and its energies at those charges are given the same changes. Any other charge takes the change of the nearest one that was repeated without a trapped carrier. Where its own electron is spread and not trapped, that state takes the change of the one without it.", "As the Fermi level rises through the gap, the defect's charge seems to go from +4 to +3, then +2, then +1, then 0. (+4/+3) lies 3.83 eV above the valence-band top and 0.29 eV below the conduction-band bottom. (+3/+2) isn't settled: at a charge of +2, a further electron may well be held like the one before it, but this method can't show by how much. (+2/+1) isn't settled: at a charge of +2, a further electron may well be held like the one before it, but this method can't show by how much. (+1/0) isn't settled: at a charge of +1, a further electron may well be held like the one before it, but this method can't show by how much. It isn't known whether the defect can turn negative.", "Counting from the valence-band top, the study from r²SCAN's energies, in HSE06's gap of 3.4 eV, has (+4/+3) at 3.19 eV; (+3/+2) not settled; (+2/+1) not settled; (+1/0) not settled. That puts (+4/+3) 0.19 eV below HSE06's conduction-band bottom. That study's energy at a charge of +3 isn't plain r²SCAN's, whose self-interaction tends to spread a carrier. The trapped electron's energy is taken from its orbital, as calculated in the same structure without that carrier. Not all of that study's levels are settled.", "At a charge of +3, with one unpaired electron and 80% of the atoms' spin on one Ti, it has 4 O at 1.61 to 1.67 Å, and one Ti atom has moved 1.9 Å away from it. At a charge of +4, it has 4 O at 1.61 to 1.67 Å, and one Ti atom has moved 1.9 Å away from it.", "The defect's own relaxation in DD-RSH-CAM gained 0.16 eV at +4 and 0.30 eV at +3.", "At a charge of +3 the defect can capture a hole from the valence-band top, which frees 3.83 eV. The atoms then move, by 1.5 amu^½ Å in mass-weighted distance, and give 1.30 eV to phonons, so the emission peaks at 2.53 eV. Of that relaxation, 0.49 eV is the correction for the cell's size, mostly for the ions' polarisation beyond it. The motion and its forces are only those within the cell. By the forces that set off that motion, the phonons' mean energy is 82 meV, and so the Huang–Rhys factor is 16. That makes the band 0.77 eV wide at half its height in the cold, and 0.80 eV at 300 K. The two states' parabolas cross 1.2 eV up, which is the classical barrier to capture without light. Any error in DD-RSH-CAM's gap passes into these energies. Stiff modes rule the phonons' mean energy, so the Huang–Rhys factor is a lower bound. This hybrid's light, as it's calculated here, wasn't checked against measurement."]}, "run_times": ["HSE06 single point, with a search for lower states, in our DFT code (78 atoms): 280 s on 8 vCPUs (AMD EPYC).", "HSE06 relaxation, with a search for lower states, in our DFT code (78 atoms): 139 s on 8 vCPUs (AMD EPYC).", "HSE06 band edges of the host in our DFT code (6 atoms): 11 s on 16 vCPUs (AMD EPYC).", "HSE06 relaxation of the host's own cell in our DFT code (6 atoms): 34 s on 8 vCPUs (Intel Xeon).", "HSE06 band edges of the host in our DFT code (6 atoms): 11 s on 8 vCPUs (AMD EPYC).", "HSE06 relaxation, with a search for lower states, in our DFT code, 2 runs (79 atoms): 17 to 33 s each on one H200.", "DD-RSH-CAM single point, with a search for lower states, in our DFT code (78 atoms): 417 s on 8 vCPUs (AMD EPYC).", "DD-RSH-CAM relaxation, with a search for lower states, in our DFT code (78 atoms): 310 s on 8 vCPUs (AMD EPYC).", "DD-RSH-CAM band edges of the host in our DFT code (6 atoms): 13 s on 16 vCPUs (AMD EPYC).", "DD-RSH-CAM relaxation of the host's own cell in our DFT code (6 atoms): 21 s on 8 vCPUs (AMD EPYC).", "DD-RSH-CAM band edges of the host in our DFT code (6 atoms): 43 s on 8 vCPUs (Intel Xeon).", "DD-RSH-CAM relaxation, with a search for lower states, in our DFT code, 2 runs (79 atoms): 30 to 57 s each on one H200.", "DD-RSH-CAM single point, with a search for lower states, in our DFT code (79 atoms): 11 s on one H200.", "HSE06 single point of a reference in our DFT code (2 atoms): 11 s on 8 vCPUs (AMD EPYC).", "r²SCAN single point, with a search for lower states, in our DFT code, 3 runs (78 to 79 atoms): 33 to 48 s each on 8 vCPUs (AMD EPYC).", "r²SCAN single point of a reference in our DFT code (2 atoms): 3 s on 8 vCPUs (AMD EPYC)."]}